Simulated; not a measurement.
{"material": "amorphous Nb₇₆Hf₂₄ oxide", "family": "optical oxide films and glasses", "design": {"base": "Nb", "second": "Hf", "second_percent": 24, "third": null, "third_percent": 0, "fourth": null, "fourth_percent": 0}, "nominal_atomic_percent": {"Hf": 7.1, "Nb": 22.49, "O": 70.41}, "method": "One cell of this glass, which learned potentials quenched from the melt and DFT then relaxed. One cell's values scatter about the glass's. Springs kept the hot anions from pairing. So fast a quench leaves more disorder than a real glass has, and the composition may really crystallise or unmix. VASP then calculated the cells in r²SCAN+rVV10 at one k-point, without spin. A cell counts as relaxed if no force is over 0.15 eV/Å. A learned potential proposes how the ions follow a strain or a field, and directions in which it slides are pinned. That can leave one cell's modulus a fifth too high. The moduli are Voigt's averages, an upper bound. Neighbours are counted within 1.32 times the cation's usual distance to its three nearest anions, and their means are over the cations. The mean bond length averages each kind of bond's median. The formation energy is from the elements' crystals and molecules, whose runs had their own cutoff and k-meshes, with no correction. The electrons' responses are plain r²SCAN's. The spectrum is of independent electrons on a finer mesh, with the empty bands raised by HSE06's shift. Tauc's line is fitted where α is 30,000 to 200,000 per cm, and no gap is given where it ends well below the cells' lowest transitions. The index is at 633 nm, from ε∞ in a finite field, with that spectrum's dispersion.", "check_against_measurements": {"summary": "Against measurements on dense films and bulk glasses of oxides and oxynitrides, this method's mean error, and its root-mean-square error in a change, were: density 1% low and 5% (45 cases); Young's modulus 18% low and 21% (29 cases); index 1% high and 3% (34 cases); dielectric constant κ 3% low and 37% (76 cases); Tauc gap 13% low and 23% (31 cases, and 1 with no value). Over amorphous materials of all sorts, they were 1% high and 2% for 50 bond lengths, and 1% high and 13% for 53 coordination numbers. No formation energy or thermal conductivity was compared.", "properties": {"density": {"bar": "met", "least_change_taken_as_resolved": "12%"}, "Young's modulus": {"bar": "missed, with an error in a change of 21% (23% among films), against a bar of 11% and 64% for predicting no change", "least_change_taken_as_resolved": "26%"}, "refractive index": {"bar": "missed, with an error in a change of 4.1% among films, against a bar of 3.5% and 19% for predicting no change", "least_change_taken_as_resolved": "7%"}, "dielectric constant κ": {"bar": "missed, with an error in a change of 37% (45% among films), against a bar of 15% and 90% for predicting no change", "least_change_taken_as_resolved": "57%"}, "Tauc gap": {"bar": "missed, with an error in a change of 23%, against a bar of 9% and 39% for predicting no change", "least_change_taken_as_resolved": "26%"}, "mean bond length": {"bar": "missed, with an error in a change of 2.7% among films, against a bar of 2% and 22% for predicting no change", "least_change_taken_as_resolved": "4%"}, "mean coordination number": {"bar": "missed, with an error in a change of 13% (15% among films), against a bar of 10% and 69% for predicting no change", "least_change_taken_as_resolved": "17%"}}}, "atoms_in_the_cell": {"Hf": 7, "Nb": 22, "O": 69}, "density_g_per_cm3": 5.217, "youngs_modulus_gpa": 87.057, "mean_coordination": 5.931, "mean_bond_length_angstrom": 2.012, "formation_energy_ev_per_atom": -3.029, "bulk_modulus_gpa": 66.899, "shear_modulus_gpa": 33.924, "failures": [], "structure_from_the_learned_potential": {"cubic_cell_side_angstrom": 11.213, "positions_angstrom": {"Hf": [[8.09, 10.509, 9.866], [11.035, 7.965, 9.255], [3.29, 7.302, 2.527], [7.969, 1.42, 6.616], [10.826, 9.614, 1.407], [4.911, 1.205, 8.36], [10.675, 2.302, 9.647]], "Nb": [[7.633, 6.248, 5.351], [2.453, 9.938, 7.321], [7.789, 10.504, 2.099], [7.894, 3.571, 8.958], [2.141, 3.581, 6.942], [9.703, 6.011, 1.118], [10.559, 5.729, 6.307], [8.326, 3.599, 3.738], [7.766, 6.945, 8.911], [2.148, 0.655, 4.834], [1.753, 4.794, 1.242], [6.336, 7.4, 0.633], [8.077, 2.005, 0.61], [2.703, 2.937, 9.858], [5.2, 10.964, 4.783], [2.643, 8.439, 10.972], [10.302, 8.412, 4.236], [4.572, 7.905, 5.961], [5.285, 8.923, 9.053], [2.635, 6.424, 8.041], [10.949, 1.858, 2.192], [10.27, 10.642, 7.34]], "O": [[2.563, 6.714, 0.623], [8.401, 7.567, 4.375], [3.279, 10.231, 5.351], [2.594, 8.021, 6.744], [1.113, 11.0, 6.232], [9.1, 2.647, 7.709], [3.602, 7.491, 4.459], [0.732, 9.42, 8.083], [9.236, 9.668, 3.007], [7.817, 6.383, 1.113], [9.545, 9.292, 8.865], [5.066, 6.799, 1.863], [8.937, 0.88, 2.099], [8.881, 6.691, 7.039], [5.657, 9.101, 4.963], [0.635, 8.88, 11.012], [3.72, 2.883, 7.891], [4.362, 7.033, 8.205], [3.206, 0.374, 7.742], [9.588, 4.951, 2.533], [9.994, 2.619, 0.616], [8.291, 11.017, 7.854], [2.312, 2.407, 5.504], [0.504, 9.126, 3.28], [7.331, 5.133, 8.156], [3.914, 0.865, 3.948], [2.527, 4.782, 8.965], [6.545, 6.298, 10.161], [5.844, 0.613, 6.291], [9.682, 0.564, 5.977], [2.885, 9.052, 1.524], [8.86, 1.248, 10.096], [6.568, 11.116, 3.461], [11.07, 6.705, 4.813], [7.536, 2.433, 4.916], [0.175, 0.261, 1.253], [10.27, 9.161, 5.861], [3.208, 9.482, 9.366], [7.111, 5.132, 3.947], [9.026, 4.794, 5.43], [0.277, 6.573, 7.764], [2.266, 5.591, 2.832], [7.081, 0.334, 0.48], [1.132, 2.812, 8.385], [5.923, 10.744, 9.238], [6.687, 8.143, 7.875], [0.186, 5.343, 0.349], [6.644, 2.247, 8.098], [1.792, 7.302, 9.534], [5.826, 6.495, 5.909], [6.733, 8.984, 1.612], [9.577, 4.03, 9.679], [3.105, 4.012, 0.2], [7.534, 3.107, 2.106], [2.722, 5.307, 6.434], [10.307, 7.534, 1.881], [4.561, 9.436, 7.304], [9.407, 6.888, 10.006], [0.921, 0.867, 3.555], [0.315, 4.181, 6.352], [4.665, 8.129, 10.764], [1.213, 2.233, 10.714], [1.051, 3.227, 2.054], [7.093, 8.669, 10.205], [10.005, 2.629, 3.64], [9.1, 9.908, 0.402], [7.106, 3.214, 10.675], [10.901, 0.595, 8.6], [4.085, 1.711, 10.116]]}}, "structure_relaxed_by_dft": {"cubic_cell_side_angstrom": 11.186, "positions_angstrom": {"Hf": [[8.074, 10.43, 9.953], [10.974, 7.723, 8.934], [3.037, 7.295, 2.483], [7.917, 1.431, 6.651], [11.111, 9.503, 1.324], [4.983, 1.107, 8.37], [10.553, 2.327, 9.514]], "Nb": [[7.351, 6.048, 5.54], [2.45, 9.917, 7.381], [7.955, 10.567, 2.175], [7.758, 3.848, 8.826], [2.238, 3.493, 6.871], [9.603, 6.201, 1.066], [10.694, 5.627, 6.128], [8.363, 3.638, 3.722], [8.001, 6.943, 8.893], [2.053, 0.531, 4.777], [1.733, 4.76, 1.181], [6.182, 7.72, 0.94], [8.07, 2.054, 0.561], [2.703, 2.838, 9.783], [5.277, 11.183, 4.589], [2.494, 8.25, 10.795], [10.192, 8.415, 4.311], [4.429, 8.246, 5.662], [5.303, 8.747, 9.066], [2.759, 6.306, 7.975], [10.96, 1.837, 2.106], [10.166, 10.571, 7.373]], "O": [[2.726, 6.559, 0.522], [8.369, 7.394, 4.883], [3.308, 10.235, 5.509], [2.726, 7.979, 6.82], [1.081, 10.94, 6.225], [9.031, 2.674, 7.756], [3.219, 7.846, 4.334], [0.699, 9.327, 8.045], [8.841, 9.543, 3.408], [7.689, 6.663, 1.083], [9.463, 9.2, 8.903], [4.95, 6.968, 2.126], [9.076, 0.887, 2.137], [9.493, 6.744, 7.641], [5.62, 9.333, 4.632], [0.552, 8.772, 10.745], [3.743, 2.739, 7.821], [4.363, 6.983, 8.658], [3.152, 0.321, 7.952], [9.291, 5.063, 2.422], [9.954, 2.704, 0.557], [8.239, 11.033, 7.968], [2.423, 2.212, 5.5], [0.327, 9.346, 3.393], [7.426, 5.277, 7.428], [3.758, 0.663, 3.718], [2.644, 4.671, 8.894], [7.133, 5.612, 9.79], [5.802, 0.689, 6.281], [9.542, 0.468, 5.964], [2.202, 8.892, 1.458], [9.023, 1.053, 10.188], [6.649, 0.301, 3.406], [11.078, 6.702, 4.67], [7.612, 2.509, 4.979], [0.232, 0.248, 1.173], [10.263, 9.048, 5.988], [3.17, 9.336, 9.336], [6.92, 5.057, 4.08], [9.069, 4.849, 5.422], [0.69, 6.378, 7.505], [2.128, 5.57, 2.812], [7.14, 0.349, 0.484], [1.043, 2.937, 8.228], [5.959, 10.628, 9.288], [6.739, 8.001, 7.927], [0.147, 5.376, 0.442], [6.58, 2.391, 8.091], [1.69, 7.087, 9.494], [5.526, 6.767, 5.78], [6.491, 9.26, 1.812], [9.459, 4.128, 9.568], [3.063, 3.912, 0.126], [7.519, 2.996, 2.145], [2.971, 5.19, 6.401], [10.285, 7.62, 2.0], [4.657, 9.379, 7.326], [9.522, 6.947, 10.269], [0.747, 0.908, 3.592], [0.521, 4.155, 5.934], [4.639, 8.28, 10.946], [1.151, 2.153, 10.537], [1.132, 3.137, 1.933], [7.051, 8.436, 10.273], [10.027, 2.788, 3.536], [9.127, 9.81, 0.652], [7.138, 3.106, 10.542], [10.912, 0.616, 8.48], [4.142, 1.682, 10.095]]}}, "run_times": ["melt and quench on the learned potential PET-MAD-S 1.6 (with VASP's single points, to correct its pressure), 6 runs (98 atoms): 4,657 to 8,881 s each on 4 vCPUs (AMD EPYC).", "r²SCAN+rVV10 relaxation in VASP, 6 runs (98 atoms): 535 to 3,553 s each on 16 vCPUs (AMD EPYC).", "r²SCAN response to a field in VASP, 4 runs (98 atoms): 2,822 to 4,030 s each on 16 vCPUs (AMD EPYC).", "r²SCAN response to a field in VASP (again, by damped steps, as the Born charges had missed their sum rule), 2 runs (98 atoms): 5,031 to 7,623 s each on 16 vCPUs (AMD EPYC).", "r²SCAN+rVV10 force constants in VASP, 4 runs (98 atoms): 770 to 1,089 s each on 16 vCPUs (AMD EPYC).", "r²SCAN+rVV10 elastic constants in VASP, 6 runs (98 atoms): 1,059 to 2,060 s each on 16 vCPUs (AMD EPYC).", "HSE06 levels in VASP, 4 runs (98 atoms): 276 to 355 s each on 16 vCPUs (AMD EPYC).", "r²SCAN optical spectrum in VASP, 4 runs (98 atoms): 828 to 1,085 s each on 16 vCPUs (AMD EPYC)."]}